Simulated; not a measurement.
{"formula": "BiCoO(PO4)", "space_group": "P2_1/c", "property": "infrared spectrum", "method": {"name": "r²SCAN+U (U = 2.3 eV on Co), from the harmonic vibrations at Γ and the Born charges, with those charges from Berry phases, and with the electronic permittivity in HSE06", "program": "dft", "known_error": "In our tests of r²SCAN on 200 measured infrared and Raman lines of 41 crystals, half of the frequencies were within 1.6% and nine in ten within 7%, soft ones worst, but no intensity was compared with a measurement; none of those tests was on a magnet."}, "notes": ["In our tests HSE06's electronic permittivity was 5% below the measured one in MnO, and 7 to 25% below PBEsol+U's in four oxides.", "By symmetry, the optical modes are 24Ag + 24Bg, seen in Raman spectra alone; and 23Au + 22Bu, seen in infrared spectra alone.", "Only a few kinds of bond are examined in naming a mode's motion, so it may also stretch others.", "The lines are at their harmonic, transverse frequencies. Stability away from Γ wasn't calculated. Intensities are areas, averaged over directions and for a mole of the formula as it's written. A relative one has the largest as 100, and is null where symmetry forbids the line. Brackets give the direction of the field that is absorbed. Only the main shares of the kinetic energy are given.", "The values leave out spin–orbit coupling.", "The remaining notes are on the crystal's structure and ground state.", "In our tests on oxides, the gap in r²SCAN with a U missed measured ones by 0.5 eV on average, and was about as often too wide as too narrow.", "With spin–orbit coupling a gap in r²SCAN+U is usually too narrow, so it needn't be nearer the real one than the gap without.", "r²SCAN+U can choose the wrong magnetic order, or give one to a crystal that really has none."], "caution": "Some of these results are doubtful; see the notes after them.", "values": {"infrared_active_lines": 45, "strongest_line_cm-1": 1022, "its_intensity_km_per_mol": 1073, "total_intensity_km_per_mol": 6456, "highest_polar_longitudinal_frequency_cm-1": 1117, "lines": [{"frequency_cm-1": 47, "symmetry": "Au (∥ b)", "relative_intensity": 0, "raman_active": false, "kinetic_energy": "Bi 68%, Co 15%"}, {"frequency_cm-1": 60, "symmetry": "Au (∥ b)", "relative_intensity": 0, "raman_active": false, "kinetic_energy": "Bi 67%, O 19%"}, {"frequency_cm-1": 73, "symmetry": "Ag", "relative_intensity": null, "raman_active": true, "kinetic_energy": "Bi 90%"}, {"frequency_cm-1": 76, "symmetry": "Bg", "relative_intensity": null, "raman_active": true, "kinetic_energy": "Bi 76%, Co 16%"}, {"frequency_cm-1": 83, "symmetry": "Bg", "relative_intensity": null, "raman_active": true, "kinetic_energy": "Bi 78%, O 18%"}, {"frequency_cm-1": 86, "symmetry": "Ag", "relative_intensity": null, "raman_active": true, "kinetic_energy": "Bi 98%"}, {"frequency_cm-1": 91, "symmetry": "Bg", "relative_intensity": null, "raman_active": true, "kinetic_energy": "O 79%, Bi 16%", "motion": "turns PO₄ groups"}, {"frequency_cm-1": 98, "symmetry": "Au (∥ b)", "relative_intensity": 0, "raman_active": false, "kinetic_energy": "O 53%, Bi 26%"}, {"frequency_cm-1": 100, "symmetry": "Bu (⊥ b)", "relative_intensity": 0, "raman_active": false, "kinetic_energy": "Bi 80%"}, {"frequency_cm-1": 119, "symmetry": "Ag", "relative_intensity": null, "raman_active": true, "kinetic_energy": "Bi 44%, O 30%, Co 19%"}, {"frequency_cm-1": 121, "symmetry": "Bu (⊥ b)", "relative_intensity": 6, "raman_active": false, "kinetic_energy": "Bi 53%, Co 26%, O 16%"}, {"frequency_cm-1": 123, "symmetry": "Au (∥ b)", "relative_intensity": 5, "raman_active": false, "kinetic_energy": "O 45%, Co 22%, Bi 20%"}, {"frequency_cm-1": 125, "symmetry": "Ag", "relative_intensity": null, "raman_active": true, "kinetic_energy": "O 61%, P 19%, Co 18%", "motion": "shifts PO₄ groups"}, {"frequency_cm-1": 128, "symmetry": "Bg", "relative_intensity": null, "raman_active": true, "kinetic_energy": "O 62%, Bi 19%, P 16%"}, {"frequency_cm-1": 129, "symmetry": "Au (∥ b)", "relative_intensity": 13, "raman_active": false, "kinetic_energy": "O 53%, Bi 28%"}, {"frequency_cm-1": 134, "symmetry": "Bu (⊥ b)", "relative_intensity": 15, "raman_active": false, "kinetic_energy": "O 41%, Bi 25%, Co 20%"}, {"frequency_cm-1": 141, "symmetry": "Ag", "relative_intensity": null, "raman_active": true, "kinetic_energy": "Co 44%, O 40%"}, {"frequency_cm-1": 143, "symmetry": "Bg", "relative_intensity": null, "raman_active": true, "kinetic_energy": "Bi 57%, O 21%"}, {"frequency_cm-1": 148, "symmetry": "Ag", "relative_intensity": null, "raman_active": true, "kinetic_energy": "O 51%, Bi 26%"}, {"frequency_cm-1": 153, "symmetry": "Bu (⊥ b)", "relative_intensity": 3, "raman_active": false, "kinetic_energy": "O 58%, Co 25%"}, {"frequency_cm-1": 165, "symmetry": "Au (∥ b)", "relative_intensity": 0, "raman_active": false, "kinetic_energy": "O 62%, Co 19%, Bi 17%"}, {"frequency_cm-1": 171, "symmetry": "Bg", "relative_intensity": null, "raman_active": true, "kinetic_energy": "Co 64%, Bi 18%"}, {"frequency_cm-1": 172, "symmetry": "Ag", "relative_intensity": null, "raman_active": true, "kinetic_energy": "O 81%", "motion": "turns PO₄ groups"}, {"frequency_cm-1": 181, "symmetry": "Bu (⊥ b)", "relative_intensity": 10, "raman_active": false, "kinetic_energy": "Co 50%, O 40%"}, {"frequency_cm-1": 186, "symmetry": "Au (∥ b)", "relative_intensity": 5, "raman_active": false, "kinetic_energy": "O 63%, Co 21%"}, {"frequency_cm-1": 190, "symmetry": "Bu (⊥ b)", "relative_intensity": 3, "raman_active": false, "kinetic_energy": "O 84%", "motion": "turns PO₄ groups"}, {"frequency_cm-1": 194, "symmetry": "Ag", "relative_intensity": null, "raman_active": true, "kinetic_energy": "O 57%, Co 30%"}, {"frequency_cm-1": 198, "symmetry": "Bg", "relative_intensity": null, "raman_active": true, "kinetic_energy": "Co 38%, O 36%, Bi 18%"}, {"frequency_cm-1": 200, "symmetry": "Au (∥ b)", "relative_intensity": 17, "raman_active": false, "kinetic_energy": "O 53%, Co 42%"}, {"frequency_cm-1": 201, "symmetry": "Bg", "relative_intensity": null, "raman_active": true, "kinetic_energy": "Co 47%, O 45%"}, {"frequency_cm-1": 203, "symmetry": "Ag", "relative_intensity": null, "raman_active": true, "kinetic_energy": "Co 50%, O 38%"}, {"frequency_cm-1": 210, "symmetry": "Bu (⊥ b)", "relative_intensity": 6, "raman_active": false, "kinetic_energy": "O 66%, Co 21%"}, {"frequency_cm-1": 217, "symmetry": "Au (∥ b)", "relative_intensity": 9, "raman_active": false, "kinetic_energy": "O 76%, Co 17%"}, {"frequency_cm-1": 219, "symmetry": "Bg", "relative_intensity": null, "raman_active": true, "kinetic_energy": "O 68%, Co 18%"}, {"frequency_cm-1": 221, "symmetry": "Ag", "relative_intensity": null, "raman_active": true, "kinetic_energy": "Co 54%, O 28%"}, {"frequency_cm-1": 222, "symmetry": "Bg", "relative_intensity": null, "raman_active": true, "kinetic_energy": "O 61%, Co 28%"}, {"frequency_cm-1": 223, "symmetry": "Bu (⊥ b)", "relative_intensity": 5, "raman_active": false, "kinetic_energy": "Co 50%, O 41%"}, {"frequency_cm-1": 233, "symmetry": "Au (∥ b)", "relative_intensity": 5, "raman_active": false, "kinetic_energy": "Co 75%, O 15%"}, {"frequency_cm-1": 252, "symmetry": "Bg", "relative_intensity": null, "raman_active": true, "kinetic_energy": "O 57%, Co 21%, P 17%"}, {"frequency_cm-1": 253, "symmetry": "Bu (⊥ b)", "relative_intensity": 1, "raman_active": false, "kinetic_energy": "O 84%", "motion": "turns PO₄ groups"}, {"frequency_cm-1": 268, "symmetry": "Ag", "relative_intensity": null, "raman_active": true, "kinetic_energy": "O 89%", "motion": "turns PO₄ groups"}, {"frequency_cm-1": 277, "symmetry": "Bu (⊥ b)", "relative_intensity": 14, "raman_active": false, "kinetic_energy": "O 57%, Co 34%"}, {"frequency_cm-1": 283, "symmetry": "Au (∥ b)", "relative_intensity": 0, "raman_active": false, "kinetic_energy": "O 63%, Co 19%, P 18%"}, {"frequency_cm-1": 292, "symmetry": "Ag", "relative_intensity": null, "raman_active": true, "kinetic_energy": "Co 48%, O 43%"}, {"frequency_cm-1": 293, "symmetry": "Bg", "relative_intensity": null, "raman_active": true, "kinetic_energy": "O 47%, Co 33%, P 17%"}, {"frequency_cm-1": 337, "symmetry": "Ag", "relative_intensity": null, "raman_active": true, "kinetic_energy": "O 94%", "motion": "stretches Co–O"}, {"frequency_cm-1": 338, "symmetry": "Bg", "relative_intensity": null, "raman_active": true, "kinetic_energy": "O 94%", "motion": "stretches Co–O"}, {"frequency_cm-1": 346, "symmetry": "Au (∥ b)", "relative_intensity": 6, "raman_active": false, "kinetic_energy": "O 90%", "motion": "stretches Co–O"}, {"frequency_cm-1": 353, "symmetry": "Bu (⊥ b)", "relative_intensity": 35, "raman_active": false, "kinetic_energy": "O 89%", "motion": "stretches Co–O"}, {"frequency_cm-1": 381, "symmetry": "Bu (⊥ b)", "relative_intensity": 9, "raman_active": false, "kinetic_energy": "O 94%", "motion": "bends PO₄ groups"}, {"frequency_cm-1": 393, "symmetry": "Ag", "relative_intensity": null, "raman_active": true, "kinetic_energy": "O 96%", "motion": "bends PO₄ groups"}, {"frequency_cm-1": 395, "symmetry": "Au (∥ b)", "relative_intensity": 0, "raman_active": false, "kinetic_energy": "O 95%", "motion": "bends PO₄ groups"}, {"frequency_cm-1": 407, "symmetry": "Bg", "relative_intensity": null, "raman_active": true, "kinetic_energy": "O 97%", "motion": "bends PO₄ groups"}, {"frequency_cm-1": 433, "symmetry": "Bu (⊥ b)", "relative_intensity": 3, "raman_active": false, "kinetic_energy": "O 97%", "motion": "bends PO₄ groups"}, {"frequency_cm-1": 434, "symmetry": "Ag", "relative_intensity": null, "raman_active": true, "kinetic_energy": "O 99%", "motion": "bends PO₄ groups"}, {"frequency_cm-1": 438, "symmetry": "Au (∥ b)", "relative_intensity": 10, "raman_active": false, "kinetic_energy": "O 96%", "motion": "stretches Bi–O and Co–O"}, {"frequency_cm-1": 445, "symmetry": "Bg", "relative_intensity": null, "raman_active": true, "kinetic_energy": "O 93%", "motion": "bends PO₄ groups"}, {"frequency_cm-1": 454, "symmetry": "Au (∥ b)", "relative_intensity": 0, "raman_active": false, "kinetic_energy": "O 96%", "motion": "stretches Co–O"}, {"frequency_cm-1": 460, "symmetry": "Bu (⊥ b)", "relative_intensity": 27, "raman_active": false, "kinetic_energy": "O 94%", "motion": "stretches Co–O"}, {"frequency_cm-1": 465, "symmetry": "Bg", "relative_intensity": null, "raman_active": true, "kinetic_energy": "O 99%", "motion": "stretches Bi–O"}, {"frequency_cm-1": 470, "symmetry": "Ag", "relative_intensity": null, "raman_active": true, "kinetic_energy": "O 98%", "motion": "stretches Bi–O"}, {"frequency_cm-1": 514, "symmetry": "Au (∥ b)", "relative_intensity": 9, "raman_active": false, "kinetic_energy": "O 83%, P 15%", "motion": "stretches Bi–O"}, {"frequency_cm-1": 519, "symmetry": "Bu (⊥ b)", "relative_intensity": 27, "raman_active": false, "kinetic_energy": "O 84%", "motion": "stretches Bi–O"}, {"frequency_cm-1": 531, "symmetry": "Ag", "relative_intensity": null, "raman_active": true, "kinetic_energy": "O 73%, P 27%", "motion": "bends PO₄ groups"}, {"frequency_cm-1": 533, "symmetry": "Bu (⊥ b)", "relative_intensity": 8, "raman_active": false, "kinetic_energy": "O 71%, P 29%", "motion": "bends PO₄ groups"}, {"frequency_cm-1": 542, "symmetry": "Bg", "relative_intensity": null, "raman_active": true, "kinetic_energy": "O 76%, P 23%", "motion": "bends PO₄ groups"}, {"frequency_cm-1": 547, "symmetry": "Au (∥ b)", "relative_intensity": 16, "raman_active": false, "kinetic_energy": "O 73%, P 26%", "motion": "bends PO₄ groups"}, {"frequency_cm-1": 558, "symmetry": "Ag", "relative_intensity": null, "raman_active": true, "kinetic_energy": "O 76%, P 23%", "motion": "bends PO₄ groups"}, {"frequency_cm-1": 559, "symmetry": "Bu (⊥ b)", "relative_intensity": 15, "raman_active": false, "kinetic_energy": "O 74%, P 25%", "motion": "bends PO₄ groups"}, {"frequency_cm-1": 561, "symmetry": "Bg", "relative_intensity": null, "raman_active": true, "kinetic_energy": "O 80%, P 20%", "motion": "bends PO₄ groups"}, {"frequency_cm-1": 565, "symmetry": "Au (∥ b)", "relative_intensity": 0, "raman_active": false, "kinetic_energy": "O 85%", "motion": "bends PO₄ groups"}, {"frequency_cm-1": 582, "symmetry": "Ag", "relative_intensity": null, "raman_active": true, "kinetic_energy": "O 82%, P 16%"}, {"frequency_cm-1": 583, "symmetry": "Au (∥ b)", "relative_intensity": 10, "raman_active": false, "kinetic_energy": "O 69%, P 29%", "motion": "bends PO₄ groups"}, {"frequency_cm-1": 598, "symmetry": "Bg", "relative_intensity": null, "raman_active": true, "kinetic_energy": "O 89%", "motion": "stretches Co–O and Bi–O"}, {"frequency_cm-1": 601, "symmetry": "Bu (⊥ b)", "relative_intensity": 4, "raman_active": false, "kinetic_energy": "O 82%, P 15%", "motion": "bends PO₄ groups"}, {"frequency_cm-1": 603, "symmetry": "Ag", "relative_intensity": null, "raman_active": true, "kinetic_energy": "O 86%", "motion": "stretches Bi–O and Co–O"}, {"frequency_cm-1": 607, "symmetry": "Bg", "relative_intensity": null, "raman_active": true, "kinetic_energy": "O 84%", "motion": "bends PO₄ groups"}, {"frequency_cm-1": 950, "symmetry": "Au (∥ b)", "relative_intensity": 3, "raman_active": false, "kinetic_energy": "O 99%", "motion": "stretches P–O symmetrically"}, {"frequency_cm-1": 955, "symmetry": "Bg", "relative_intensity": null, "raman_active": true, "kinetic_energy": "O 99%", "motion": "stretches P–O symmetrically"}, {"frequency_cm-1": 957, "symmetry": "Bu (⊥ b)", "relative_intensity": 3, "raman_active": false, "kinetic_energy": "O 98%", "motion": "stretches P–O symmetrically"}, {"frequency_cm-1": 957, "symmetry": "Ag", "relative_intensity": null, "raman_active": true, "kinetic_energy": "O 96%", "motion": "stretches P–O symmetrically"}, {"frequency_cm-1": 983, "symmetry": "Ag", "relative_intensity": null, "raman_active": true, "kinetic_energy": "O 61%, P 39%", "motion": "stretches P–O antisymmetrically"}, {"frequency_cm-1": 985, "symmetry": "Bu (⊥ b)", "relative_intensity": 48, "raman_active": false, "kinetic_energy": "O 60%, P 40%", "motion": "stretches P–O antisymmetrically"}, {"frequency_cm-1": 989, "symmetry": "Au (∥ b)", "relative_intensity": 15, "raman_active": false, "kinetic_energy": "O 59%, P 41%", "motion": "stretches P–O antisymmetrically"}, {"frequency_cm-1": 991, "symmetry": "Ag", "relative_intensity": null, "raman_active": true, "kinetic_energy": "O 59%, P 41%", "motion": "stretches P–O antisymmetrically"}, {"frequency_cm-1": 996, "symmetry": "Bg", "relative_intensity": null, "raman_active": true, "kinetic_energy": "O 58%, P 42%", "motion": "stretches P–O antisymmetrically"}, {"frequency_cm-1": 1000, "symmetry": "Bg", "relative_intensity": null, "raman_active": true, "kinetic_energy": "O 59%, P 40%", "motion": "stretches P–O antisymmetrically"}, {"frequency_cm-1": 1020, "symmetry": "Ag", "relative_intensity": null, "raman_active": true, "kinetic_energy": "O 58%, P 42%", "motion": "stretches P–O antisymmetrically"}, {"frequency_cm-1": 1021, "symmetry": "Bu (⊥ b)", "relative_intensity": 85, "raman_active": false, "kinetic_energy": "O 58%, P 41%", "motion": "stretches P–O antisymmetrically"}, {"frequency_cm-1": 1022, "symmetry": "Au (∥ b)", "relative_intensity": 100, "raman_active": false, "kinetic_energy": "O 60%, P 40%", "motion": "stretches P–O antisymmetrically"}, {"frequency_cm-1": 1034, "symmetry": "Bu (⊥ b)", "relative_intensity": 43, "raman_active": false, "kinetic_energy": "O 59%, P 41%", "motion": "stretches P–O antisymmetrically"}, {"frequency_cm-1": 1046, "symmetry": "Au (∥ b)", "relative_intensity": 10, "raman_active": false, "kinetic_energy": "O 58%, P 42%", "motion": "stretches P–O antisymmetrically"}, {"frequency_cm-1": 1106, "symmetry": "Bg", "relative_intensity": null, "raman_active": true, "kinetic_energy": "O 58%, P 42%", "motion": "stretches P–O antisymmetrically"}]}, "structure": {"cell": {"a": 5.235, "b": 11.307, "c": 7.555, "beta": 113.29}, "sites": [["Bi", "4e", 0.075, 0.0992, 0.1902], ["Co", "4e", 0.4417, 0.0838, 0.817], ["P", "4e", 0.1892, 0.6513, 0.9765], ["O", "4e", 0.1287, 0.1723, 0.6114], ["O", "4e", 0.2388, 0.0222, 0.9843], ["O", "4e", 0.2706, 0.5821, 0.1666], ["O", "4e", 0.283, 0.5811, 0.8375], ["O", "4e", 0.3184, 0.7238, 0.5105]], "relaxed_in": "r²SCAN+U (U = 2.3 eV on Co)", "starting_structure": "a measured one from the Crystallography Open Database"}, "ground_state": {"method": "r²SCAN+U", "program": "dft", "energy_above_hull_meV_per_atom": 0, "magnetic_order": "antiferromagnetic"}, "notes_on_the_results": {"notes": ["The second strongest line, at 1021 cm⁻¹, is 85% as strong as the strongest, so a small error could make them change places.", "The Born charges, as means over directions and each element's atoms, are 4.09 for Bi, 2.38 for Co, 3.81 for P and −2.06 for O. A line's dipole needn't follow from the mean Born charges, since their principal values run from 3.31 to 4.89 for Bi, from 2.65 to 4.44 for P and from −3.56 to −1.01 for O.", "The remaining notes are on the crystal's structure and ground state.", "The ground state's band edges weren't searched for again with spin–orbit coupling, so its gap with that may be too wide."]}, "run_times": {"this_property": ["r²SCAN+U finite-difference Γ-point phonons with their ground state (64 atoms, 12 k-points, spin-polarised): 88 min on 16 vCPUs (Intel Xeon 6975P-C).", "r²SCAN+U single point with Berry-phase polarisation, 24 runs (64 atoms, 18 k-points, spin-polarised): 2.2 to 12 min each on 4 vCPUs, summing to 2.5 h.", "r²SCAN+U single point with Berry-phase polarisation, 19 runs (64 atoms, 18 k-points, spin-polarised): 53 s to 4.8 min each on 16 vCPUs, summing to 30 min.", "r²SCAN+U single point with Berry-phase polarisation, 6 runs (64 atoms, 18 k-points, spin-polarised): 6 to 7 s each on one H100 GPU, summing to 39 s.", "HSE06 single point (64 atoms, 4 k-points, spin-polarised): 37 min on 16 vCPUs (AMD EPYC).", "HSE06 DFPT permittivity and Born charges with their ground state (64 atoms, 4 k-points, further k-points of its own for the field's response, spin-polarised): 15 min on 32 vCPUs (AMD EPYC).", "Together these used 59 vCPU-hours and 39 s of an H100."]}}